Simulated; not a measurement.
{"step": "H in the O vacancy + H on a nearby anion → the vacancy + H₂, in a cell of charge +2", "site": "a vacancy of O", "place": "6.3 Å into the amorphous InGa₃Zn₂O₈ from interface 2, amorphous InGa₃Zn₂O₈ over amorphous HfO₂", "stack": "amorphous HfO₂ on amorphous InGa₃Zn₂O₈", "series": ["the reactions of one O vacancy (at O122, a vacancy of O) in a stack of amorphous HfO₂ on amorphous InGa₃Zn₂O₈, by the reagent", "the step H in the O vacancy + H on a nearby anion → the vacancy + H₂, in a cell of charge +2, at the O vacancy of amorphous InGa₃Zn₂O₈ in a stack of amorphous HfO₂ on amorphous InGa₃Zn₂O₈, by its depth at interface 2, amorphous InGa₃Zn₂O₈ over amorphous HfO₂", "H in the O vacancy + H on a nearby anion → the vacancy + H₂, in a cell of charge +2, at the vacancy that O122 leaves in a stack of amorphous HfO₂ on amorphous InGa₃Zn₂O₈, and in stacks made from the same glass, by the channel's share of In among In and Ga"], "model": "The clean cell has 260 atoms and is 11.0 × 11.0 Å in the plane. It repeats 14 Å of amorphous InGa₃Zn₂O₈ and 12 Å of amorphous HfO₂, with no vacuum. The periodic stack has 14 Å of amorphous InGa₃Zn₂O₈ and 12 Å of amorphous HfO₂, with two abrupt interfaces and no hydrogen. Both glasses were melted and quenched together, with walls to keep their cations from mixing, on the learned potential NEP89, and then annealed on the learned potential PET-MAD, while a restraint kept the layers from polarising along the normal. This one was chosen from 8 that r²SCAN relaxed, by their energies, gaps, built-in fields and odd coordinations. It was quenched as InGaZnO₄, and Ga then replaced half of the In, evenly in depth and on the sites with fewer neighbours. r²SCAN aged it by keeping whichever of 601 local disturbances lowered it, and relaxed its atoms and its period at a fixed area. The glass rearranged on that replacement, with atoms moving by up to 2.3 Å, so a site may have other neighbours than in the InGaZnO₄ stack. It is one model of many possible local structures.", "method": "Plane-wave PAW DFT in our DFT code, with waves that fade out about a cutoff of 510 eV and end at 561, the one k-point (¼, ¼, ¼) and 0.01 eV of Gaussian smearing. A model of springs sketched routes for this step, with its possible partners and the sides from which they meet. A learned potential followed those, and proposed 3 routes. The meta-GGA r²SCAN took a single point at each one's top, and relaxed the ends of the lowest 2, with all atoms free in a fixed lattice. It ran a climbing-image nudged elastic band of five inner images on 1 of them. The screened hybrid HSE06 then relaxed that route's ends and band again. The values in the double range-separated hybrid HISS are single points on HSE06's structures. A charge's periodic images are removed by this study's own solution of Komsa and Pasquarello's model for layered dielectrics. A band edge is the bulk's in the same functional, lined up by the potential in its layer. Every functional's start, top and end were solved with a search for lower electronic states. This is one step at one site of one model, and another mechanism can be lower. The energies have no vibrations, tunnelling or temperature.", "known_errors": "Against 10 measured activation energies of H₂'s reaction with dangling bonds and of the H's loss, with zero-point terms, HSE06 was 0.35 eV off on average (16% of their size). That missed our marks, but beat predicting no change between like cases. The others' mean misses were: HISS 0.36 eV (17%), r²SCAN 0.39 eV (18%). At the Si and Ge of a channel, its barriers counted from H₂ in the gas were on average 0.33 eV too low (21%), and its energies to free an H atom 0.48 eV too high (18%). Some of the measured barriers count from H₂ dissolved in the oxide, which could move that first error by 0.1 eV (6%) either way. Those are all in Si, SiGe, SiC or SiO₂, and no other material's, passivant's or step's energy was checked. In 162 cases drawn at random, a wider search from another seed found a top over 0.1 eV lower in r²SCAN for 11, by up to 1.05 eV (65% of its barrier). In 124 cases, VASP's r²SCAN barrier on the same structures differed by 0.01 eV on average (0.9%).", "notes": ["In HSE06 the program warned that an end may lie above its minimum, which would make the barrier from it too low.", "In HSE06 and r²SCAN an atom over 5 Å away moves by over 0.4 Å between the ends, so the energies may include a change in the stack itself.", "The two paths differ in whether Ga30–O83 changes, so some of the functionals' spread may come from that."], "conventions": "The reaction energy is the end's less the start's. Each is this route's own local minimum, with the reactants or the products side by side, and their lowest form can lie well under it. Atoms keep their numbers in the clean stack, but for added ones and the site's own H, which follow those, and z runs across the layers. Each near atom is given in one periodic image, so a bond may cross the cell's edge. An IAO charge is an atom's charge in our DFT code's intrinsic atomic orbitals. This thin cell's gap is wider than the bulk's, so it can hold a carrier on atoms that it would leave in a thick layer.", "bonds_in_HSE06": {"broken": ["Ga14–O121", "Ga16–H261", "Ga17–H261", "Ga22–O245", "Ga36–O102", "Zn47–O121", "O123–H262"], "formed": ["Ga14–O115", "Ga17–O245", "Zn52–O124", "Zn59–O121", "H261–H262"]}, "barrier_eV": {"HSE06": 2.38, "HISS": 2.53, "r²SCAN": 2.32}, "reverse_barrier_eV": {"HSE06": 0.23, "HISS": 0.27, "r²SCAN": 0.31}, "reaction_energy_eV": {"HSE06": 2.15, "HISS": 2.26, "r²SCAN": 2.01}, "agreement_of_the_functionals": {"spread_of_the_barrier": "0.21 eV, or 9% of HSE06's barrier", "all_give_the_reaction_energy_one_sign": true}, "paths": {"HSE06": {"distance_along_it_angstrom": [0.0, 1.51, 3.13, 4.64, 5.89, 7.14, 8.34], "uncorrected_energy_eV": [0.0, 0.19, 0.7, 2.38, 2.12, 2.17, 2.12], "lengths_angstrom": {"Ga14–O115": [3.3, 3.09, 2.7, 2.65, 2.31, 2.21, 2.21], "Ga14–O121": [2.06, 2.07, 2.68, 2.76, 2.95, 3.02, 3.02], "Ga16–H261": [1.85, 2.23, 2.43, 2.7, 2.65, 3.16, 2.59], "Ga17–O245": [3.66, 3.78, 3.07, 2.06, 2.02, 2.03, 2.06], "Ga17–H261": [1.62, 1.63, 1.65, 2.35, 2.31, 2.32, 2.36], "Ga22–O245": [2.11, 2.21, 3.27, 3.83, 3.69, 3.7, 3.67], "Ga36–O102": [2.17, 2.17, 2.41, 2.58, 2.54, 2.52, 2.5], "Ga40–H261": [3.27, 3.42, 3.45, 3.17, 3.65, 2.77, 2.93], "Zn47–O121": [2.08, 3.16, 3.24, 3.4, 3.68, 3.64, 3.6], "Zn47–H261": [2.32, 1.97, 1.8, 1.82, 2.17, 2.4, 2.75], "Zn52–O124": [3.07, 2.78, 2.46, 2.46, 2.34, 2.31, 2.28], "Zn59–O121": [3.46, 2.48, 2.15, 2.11, 2.12, 2.14, 2.15], "O123–H262": [1.0, 1.01, 1.0, 1.36, 2.3, 2.11, 2.63], "H261–H262": [2.24, 2.35, 2.1, 0.92, 0.76, 0.76, 0.76]}}, "r²SCAN": {"distance_along_it_angstrom": [0.0, 1.17, 2.38, 3.66, 4.76, 6.13, 7.85], "uncorrected_energy_eV": [0.0, 0.14, 0.3, 0.9, 2.3, 1.98, 1.98], "lengths_angstrom": {"Ga14–O115": [3.29, 3.14, 2.57, 2.35, 2.23, 2.22, 2.18], "Ga14–O121": [2.07, 2.01, 2.68, 2.9, 3.03, 3.0, 3.05], "Ga16–H261": [1.85, 2.31, 2.44, 2.88, 2.81, 2.64, 2.59], "Ga17–O245": [3.68, 3.78, 3.77, 3.53, 3.09, 2.05, 2.07], "Ga17–H261": [1.61, 1.61, 1.63, 1.61, 1.98, 2.32, 2.37], "Ga22–O245": [2.1, 2.12, 2.36, 2.99, 3.24, 3.63, 3.63], "Ga30–O83": [2.59, 2.54, 2.44, 2.4, 2.33, 2.28, 2.25], "Ga36–O102": [2.18, 2.18, 2.2, 2.56, 2.57, 2.55, 2.53], "Ga40–H261": [3.29, 3.34, 3.36, 3.27, 3.11, 3.65, 2.94], "Zn47–O121": [2.09, 2.98, 3.26, 3.4, 3.56, 3.7, 3.6], "Zn47–H261": [2.31, 1.91, 1.85, 1.94, 2.31, 2.23, 2.72], "Zn52–O124": [3.04, 2.88, 2.4, 2.4, 2.42, 2.29, 2.25], "Zn59–O121": [3.44, 2.63, 2.2, 2.2, 2.35, 2.13, 2.15], "O123–H262": [1.01, 1.01, 1.02, 0.97, 1.65, 2.36, 2.65], "H261–H262": [2.25, 2.34, 2.36, 1.76, 0.82, 0.76, 0.76]}}}, "hydrogen's_vibrations_in_r²SCAN": {"moving_atoms_with_all_others_held": ["H261", "H262"], "harmonic_modes_per_cm": {"start": [573, 952, 973, 1334, 1812, 2712], "top": [273, 466, 635, 884, 1051, 3112], "end": [334, 353, 578, 705, 737, 3977]}, "note": "The top's unstable mode needs atoms that are held here, so it isn't among these, and the top's zero-point term keeps a mode too many.", "zero_point_energy_to_add_eV": {"barrier": {"H": -0.12, "D": -0.085}, "reverse_barrier": {"H": -0.016, "D": -0.012}, "reaction_energy": {"H": -0.104, "D": -0.073}}}, "rates": {"about": "Estimates as (kT/h) exp(−barrier/kT), with any zero-point term above, and with no entropy or tunnelling. They are for atoms that already lie as at that end, so the supply of a reactant isn't in them. A barrier under 0.15 eV has none, nor has a path with no top between its ends, or an end that is held or that lies over a dip. The isotope ratio is from the harmonic partition functions of the modes above. An error of 0.1 eV is a factor of 18 at 125 °C, and of 6 at 400 °C.", "forward at 125 °C": {"log10_per_second": {"HSE06": -15.7, "HISS": -17.6, "r²SCAN": -14.9}, "spread_in_decades": 2.7, "rate_over_that_with_D_for_every_moving_H": 2.0}, "forward at 400 °C": {"log10_per_second": {"HSE06": -3.8, "HISS": -4.9, "r²SCAN": -3.3}, "spread_in_decades": 1.6, "rate_over_that_with_D_for_every_moving_H": 1.3}, "reverse at 125 °C": {"log10_per_second": {"HSE06": 10.2, "HISS": 9.7, "r²SCAN": 9.2}, "spread_in_decades": 1.0, "rate_over_that_with_D_for_every_moving_H": 1.3}, "reverse at 400 °C": {"log10_per_second": {"HSE06": 11.5, "HISS": 11.2, "r²SCAN": 10.9}, "spread_in_decades": 0.6, "rate_over_that_with_D_for_every_moving_H": 1.2}}, "electrons_in_HSE06": {"gap of amorphous InGa₃Zn₂O₈, eV": 2.86, "start": {"iao_charges": {"H261": -0.21, "H262": 0.37, "Ga17": 0.95, "Ga16": 1.09, "Ga40": 1.05, "Zn47": 1.54, "O123": -0.72}}, "top": {"iao_charges": {"H261": -0.25, "H262": 0.2, "Ga17": 1.05, "Ga16": 1.14, "Ga40": 1.07, "Zn47": 1.53, "O123": -0.77}}, "end": {"iao_charges": {"H261": -0.05, "H262": 0.1, "Ga17": 1.04, "Ga16": 1.1, "Ga40": 1.08, "Zn47": 1.52, "O123": -0.8}}}, "ends_in_HSE06": {"start": [{"atom": "H261", "bonds_angstrom": {"Ga17": 1.615, "Ga16": 1.846}, "bond_angles_degrees": [131.9]}, {"atom": "H262", "bonds_angstrom": {"O123": 1.004}}, {"atom": "Ga17", "bonds_angstrom": {"H261": 1.615, "O65": 1.825, "O236": 1.829, "O121": 1.872}, "bond_angles_degrees": [88.5, 98.8, 110.0, 111.1, 119.2, 128.4]}, {"atom": "Ga16", "bonds_angstrom": {"O118": 1.774, "O260": 1.791, "O123": 1.805, "H261": 1.846}, "bond_angles_degrees": [86.6, 96.6, 103.9, 108.2, 115.7, 133.8]}, {"atom": "Ga40", "bonds_angstrom": {"O77": 1.817, "O134": 1.832, "O68": 1.848, "O206": 1.908}, "bond_angles_degrees": [86.5, 94.7, 104.6, 110.8, 126.0, 130.1]}, {"atom": "Zn47", "bonds_angstrom": {"O68": 1.938, "O105": 1.987, "O211": 1.996, "O121": 2.084}, "bond_angles_degrees": [88.5, 101.6, 107.7, 108.8, 118.1, 126.3]}, {"atom": "O123", "bonds_angstrom": {"H262": 1.004, "Ga16": 1.805, "Ga22": 2.034}, "bond_angles_degrees": [94.2, 106.6, 137.7]}], "end": [{"atom": "H261", "bonds_angstrom": {"H262": 0.763}}, {"atom": "H262", "bonds_angstrom": {"H261": 0.763}}, {"atom": "Ga17", "bonds_angstrom": {"O236": 1.804, "O65": 1.832, "O121": 1.865, "O245": 2.056}, "bond_angles_degrees": [83.0, 89.5, 89.9, 107.2, 151.4, 156.5]}, {"atom": "Ga16", "bonds_angstrom": {"O123": 1.725, "O118": 1.765, "O260": 1.785}, "bond_angles_degrees": [111.2, 122.9, 125.7]}, {"atom": "Ga40", "bonds_angstrom": {"O68": 1.813, "O77": 1.828, "O134": 1.833, "O206": 1.965}, "bond_angles_degrees": [85.0, 91.6, 103.6, 120.4, 124.6, 127.9]}, {"atom": "Zn47", "bonds_angstrom": {"O68": 1.847, "O105": 1.896, "O211": 1.947}, "bond_angles_degrees": [109.5, 112.4, 135.0]}, {"atom": "O123", "bonds_angstrom": {"Ga16": 1.725, "Ga22": 1.792}, "bond_angles_degrees": [125.3]}]}, "near_atoms_in_HSE06_angstrom": {"start": {"H262": [0.09, -1.35, -0.41], "H261": [-0.13, 0.77, 0.29], "O123": [-0.87, -1.39, -0.73], "Zn47": [1.63, -0.17, 1.48], "Ga16": [-1.76, -0.09, 0.14], "O68": [1.58, -1.17, -0.18], "Ga22": [-0.9, -3.43, -0.82], "Ga40": [2.17, -0.38, -1.74], "O105": [0.47, -1.12, 2.79], "O260": [-2.21, -0.45, 1.84], "Ga17": [0.26, 2.28, 0.73], "O118": [-2.69, 1.33, -0.39], "O236": [1.25, 3.31, -0.41], "O65": [-1.2, 3.2, 1.31], "O234": [-0.84, 2.35, -2.46], "O134": [1.11, 0.13, -3.14], "O101": [0.02, -3.46, 0.83], "O203": [-2.38, -0.09, -2.72], "O228": [-0.06, -3.01, -2.6], "In38": [-0.69, -1.14, -3.51], "O211": [3.43, -0.38, 2.32], "O77": [3.19, 1.08, -1.38], "O121": [1.84, 1.89, 1.67], "Ga18": [2.87, -2.61, -0.26], "O69": [-2.56, -3.62, -1.52], "O206": [3.63, -1.61, -1.68], "O245": [-0.58, 5.49, -0.82], "Ga29": [3.55, 1.36, 2.94], "Zn56": [-4.2, 1.52, 0.84], "In26": [2.19, -1.3, 4.13], "O119": [3.87, -2.75, 1.25], "Ga14": [2.85, 3.52, 0.89], "Zn44": [2.93, 0.19, -4.41], "In24": [5.15, 0.03, -1.52], "O124": [3.77, 3.76, -0.76], "Zn59": [1.24, 4.92, 3.23], "Ga36": [-4.33, -3.82, -2.19], "O188": [2.19, 5.11, 1.56], "Zn52": [3.31, -4.72, -2.44], "O102": [4.84, -3.99, -3.33], "O115": [5.17, -5.34, 1.85]}, "top, those over 0.1 Å from the start": {"H262": [0.0, 0.0, 0.0], "H261": [0.39, 0.68, 0.48], "O123": [-0.84, -0.9, -0.59], "Zn47": [1.43, -0.55, 1.33], "Ga16": [-2.18, -0.11, 0.23], "O68": [1.69, -1.39, -0.37], "Ga22": [-0.69, -2.72, -0.77], "Ga40": [2.26, -0.45, -1.81], "O105": [0.31, -1.23, 2.79], "O260": [-2.41, -0.43, 1.95], "Ga17": [0.43, 2.98, 0.96], "O118": [-2.84, 1.38, -0.41], "O236": [1.89, 2.79, -0.08], "O65": [-1.34, 2.84, 1.36], "O234": [-0.78, 2.23, -2.48], "O134": [1.22, 0.16, -3.2], "O228": [0.08, -2.79, -2.54], "In38": [-0.62, -1.05, -3.6], "O211": [3.16, -0.18, 2.16], "O77": [3.38, 0.99, -1.6], "O121": [1.48, 2.66, 2.46], "Ga18": [3.02, -2.7, -0.39], "O69": [-2.24, -3.54, -1.39], "O206": [3.79, -1.67, -1.79], "O245": [-0.2, 4.51, -0.27], "Ga29": [3.16, 1.57, 2.85], "Zn56": [-4.4, 1.57, 0.82], "In26": [2.08, -1.23, 4.12], "Ga14": [3.2, 3.95, 0.72], "Zn44": [3.06, 0.17, -4.43], "In24": [5.29, -0.01, -1.62], "O124": [3.87, 4.05, -1.06], "Zn59": [1.3, 4.62, 3.23], "Ga36": [-4.0, -3.75, -2.05], "O188": [2.22, 5.29, 1.49], "Zn52": [3.42, -4.95, -2.41], "O102": [4.82, -4.07, -3.4], "O115": [5.05, -5.45, 1.73]}, "end, those over 0.1 Å from the start": {"H262": [-0.03, 1.42, -0.77], "H261": [0.3, 1.1, -0.17], "O123": [-0.91, -1.05, -0.81], "Zn47": [1.52, -0.79, 1.42], "Ga16": [-1.97, -0.11, 0.17], "O68": [1.68, -1.31, -0.35], "Ga22": [-0.78, -2.84, -0.78], "Ga40": [2.27, -0.36, -1.77], "O105": [0.31, -1.19, 2.83], "O260": [-2.36, -0.42, 1.88], "Ga17": [0.48, 3.14, 1.0], "O236": [1.98, 2.98, 0.01], "O65": [-1.3, 2.96, 1.39], "O234": [-0.76, 2.23, -2.46], "O134": [1.23, 0.16, -3.19], "O101": [-0.06, -3.4, 0.84], "O228": [0.06, -2.89, -2.55], "O211": [3.21, -0.16, 2.16], "O77": [3.4, 1.06, -1.53], "O121": [1.44, 2.63, 2.52], "Ga18": [3.0, -2.66, -0.41], "O69": [-2.27, -3.74, -1.39], "O206": [3.77, -1.62, -1.78], "O245": [-0.2, 4.57, -0.31], "Ga29": [3.14, 1.59, 2.83], "In26": [2.06, -1.22, 4.21], "O119": [3.72, -2.65, 1.27], "Ga14": [3.35, 4.16, 0.75], "Zn44": [3.06, 0.15, -4.43], "In24": [5.29, -0.01, -1.6], "O124": [3.9, 4.16, -1.09], "Zn59": [1.31, 4.64, 3.26], "Ga36": [-4.04, -3.79, -2.09], "O188": [2.17, 5.34, 1.54], "Zn52": [3.45, -5.0, -2.37], "O102": [4.84, -4.08, -3.37], "O115": [4.92, -5.55, 1.62]}}, "run_times": ["r²SCAN relaxation in our DFT code (260 atoms): 227 s on 16 vCPUs (AMD EPYC).", "r²SCAN single point with a search for lower states in our DFT code, 4 runs (260 to 261 atoms): 171 to 256 s each on 32 vCPUs (AMD EPYC).", "sketches of the reaction's routes from a model of springs: 5 s on 2 vCPUs (AMD EPYC).", "searches for saddles and their ends with a learned potential, and not DFT (261 atoms): 93 s on one shared H100.", "r²SCAN single point in our DFT code, 3 runs (261 atoms): 69 to 134 s each on 16 vCPUs (AMD EPYC, Intel Xeon).", "r²SCAN relaxation of a reaction's end in our DFT code, 4 runs (261 atoms): 226 to 358 s each on 16 vCPUs (AMD EPYC, Intel Xeon).", "r²SCAN elastic band in our DFT code (261 atoms): 1,088 s on 32 vCPUs (Intel Xeon).", "HSE06 relaxation in our DFT code (260 atoms): 405 s on 32 vCPUs (AMD EPYC).", "HSE06 single point with a search for lower states in our DFT code (260 atoms): 1,134 s on 32 vCPUs (AMD EPYC).", "HSE06 relaxation of a reaction's end in our DFT code (261 atoms): 343 s on 32 vCPUs (AMD EPYC).", "HSE06 relaxation of a reaction's end in our DFT code (261 atoms): 20 s on one H200.", "HSE06 elastic band in our DFT code (261 atoms): 178 s on one H200.", "HSE06 single point with a search for lower states in our DFT code, 3 runs (261 atoms): 59 to 63 s each on one H200.", "HISS single point with a search for lower states in our DFT code, 3 runs (261 atoms): 77 to 114 s each on one H200.", "HISS single point with a search for lower states in our DFT code (260 atoms): 1,857 s on 32 vCPUs (Intel Xeon).", "r²SCAN displacements of hydrogen in our DFT code, 3 runs (261 atoms): 476 to 864 s each on 16 vCPUs (AMD EPYC, Intel Xeon)."]}